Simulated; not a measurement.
{"formula": "CaMg4S5", "space_group": "C2/m", "property": "lattice thermal conductivity", "of": {"temperature_K": 300}, "method": {"name": "the phonons' Boltzmann equation with three-phonon, four-phonon and isotope scattering, and wave-like tunnelling between branches, on forces from r²SCAN", "program": "The DFT code, phono3py 4.13 and FourPhonon 1.3, with our own scripts for the force constants", "known_error": "In our test of r²SCAN near 300 K on 44 crystals that are bonded in three dimensions, it lay typically 13% above single crystals' measured values and 50% above polycrystals', and one in ten was off by a factor of 2."}, "notes": ["Ca and Mg are ordered here on sites with like surroundings, over which a real sample may mix them at random. The conductivity is the ordered model's. Scattering by disorder is left out, so the disordered alloy's may be several times lower, above all where it mixes unlike masses.", "The conductivity is a mean over directions, for the perfect lattice as it is at 0 K, whether or not that survives to this temperature.", "The force constants were fitted to the forces in 142 randomly displaced supercells, with Born charges found by perturbation theory with r²SCAN.", "The strongest bonds set the cubic forces' share, which says little of a loosely held atom.", "The carriers' medians are weighted by the heat that each mode carries, and that of the free path needn't be the product of the other two. These medians follow whichever modes still carry the heat, so more scattering can raise them.", "Branches are counted from the lowest at each wavevector.", "The phonons' mesh has 1,050 wavevectors, and a listed mode's share of the heat is that of all its equivalent wavevectors together. The modes nearest Γ also stand for the longer waves that the mesh misses, so their shares, and those of the lowest frequencies, depend on the mesh. The four-phonon rates are sampled at random, so the lifetime and share of a mode that is scattered mostly that way can be far off.", "Tunnelling between branches is in the conductivity, and is left out of the shares of the heat and of the medians.", "An element's sites are numbered in the order in which the structure lists them.", "Wavevectors q are in the reciprocal axes of the conventional cell.", "The remaining notes are on the crystal's structure and ground state.", "The gap in r²SCAN is typically 20 to 30% too narrow, by our tests."], "values": {"conductivity_W_per_m_K": 5.9, "conductivity_by_axis_W_per_m_K": {"a": 5.9, "b": 6.9, "c": 5.6}, "principal_conductivities_W_per_m_K": [4.9, 6.1, 6.9], "isotopically_pure_conductivity_W_per_m_K": 6.0, "conductivity_in_100_nm_grains_W_per_m_K": 4.6, "conductivity_by_axis_within_one_100_nm_grain_W_per_m_K": {"a": 4.4, "b": 5.3, "c": 4.2}, "frequency_below_which_heat_is_carried_in_100_nm_grains_cm-1": {"50%": 126, "90%": 253}, "percent_of_heat_by_the_lowest_three_branches_in_100_nm_grains": 52, "lattice_thermal_diffusivity_mm2_per_s": 2.9, "isochoric_heat_capacity_MJ_per_m3_K": 2.01, "heat_carriers": {"median_free_path_nm": 14, "median_speed_km_per_s": 3.6, "median_lifetime_ps": 3.9, "percent_of_heat_capacity_that_carries_half_the_heat": 2.2}, "frequency_below_which_heat_is_carried_cm-1": {"50%": 105, "90%": 239}, "percent_of_heat_by_frequency_cm-1": {"0 to 50": 20, "50 to 100": 27, "100 to 150": 24, "150 to 200": 12, "200 to 250": 9, "250 to 300": 4, "over 300": 4}, "percent_of_heat_by_branch": {"1": 21, "2": 23, "3": 18, "4": 5, "5": 5, "6": 2, "7 to 30": 26}, "modes_that_carry_the_most_heat": [{"branch": 2, "at": "q = (1/5, 1/15, −1/7)", "equivalent_wavevectors": 4, "frequency_cm-1": 37, "speed_km_per_s": 4.2, "lifetime_ps": 110, "percent_of_heat": 4.9}, {"branch": 1, "at": "q = (1/5, 1/15, −1/7)", "equivalent_wavevectors": 4, "frequency_cm-1": 36, "speed_km_per_s": 4.1, "lifetime_ps": 66, "percent_of_heat": 2.7}, {"branch": 2, "at": "q = (1/5, 0, −1/7)", "equivalent_wavevectors": 2, "frequency_cm-1": 26, "speed_km_per_s": 4.3, "lifetime_ps": 94, "percent_of_heat": 2.4}, {"branch": 3, "at": "q = (1/5, 0, −1/7)", "equivalent_wavevectors": 2, "frequency_cm-1": 45, "speed_km_per_s": 7.2, "lifetime_ps": 18, "percent_of_heat": 1.3}, {"branch": 3, "at": "q = (0, 1/15, 1/7)", "equivalent_wavevectors": 4, "frequency_cm-1": 61, "speed_km_per_s": 7.1, "lifetime_ps": 11, "percent_of_heat": 1.3}, {"branch": 3, "at": "q = (0, 1/15, 0)", "equivalent_wavevectors": 2, "frequency_cm-1": 43, "speed_km_per_s": 7.2, "lifetime_ps": 16, "percent_of_heat": 1.2}, {"branch": 2, "at": "q = (0, 1/15, 0)", "equivalent_wavevectors": 2, "frequency_cm-1": 26, "speed_km_per_s": 4.3, "lifetime_ps": 41, "percent_of_heat": 1.2}, {"branch": 3, "at": "q = (1/5, 0, 0)", "equivalent_wavevectors": 2, "frequency_cm-1": 45, "speed_km_per_s": 7.2, "lifetime_ps": 14, "percent_of_heat": 1.0}], "heat_capacity_weighted_anharmonic_linewidth_percent_of_frequency": 1.7, "cubic_forces_at_classical_thermal_displacements_percent_of_harmonic": 18, "four_phonon_percent_of_heat_carrying_phonons_scattering": 16, "tunnelling_percent_of_conductivity": 10}, "structure": {"cell": {"a": 12.441, "b": 3.749, "c": 9.207, "beta": 119.47}, "sites": [["Ca", "2a", 0, 0, 0], ["Mg", "4i", 0.1991, 0, 0.7941], ["Mg", "4i", 0.4014, 0, 0.5979], ["S", "2c", 0, 0, 0.5], ["S", "4i", 0.2058, 0, 0.3109], ["S", "4i", 0.3936, 0, 0.1095]], "relaxed_in": "r²SCAN", "starting_structure": "a calculated one from the Alexandria database"}, "ground_state": {"method": "r²SCAN", "program": "dft", "energy_above_hull_meV_per_atom": 24, "magnetic_order": "none"}, "notes_on_the_results": {"notes": ["The direction of the lowest principal value lies 24° from the normal to a and b.", "The conductivity would be 26% higher without four-phonon scattering, and unchanged in the relaxation-time approximation.", "Our own correction for the longest sound waves, which phono3py's mesh samples poorly, gives 8% of the conductivity.", "The grains' walls are taken to scatter every phonon. The conductivity in grains includes 0.58 W/(m K) of tunnelling, which was calculated again with the walls' scattering added to the modes' widths. The values by axis within one grain include tunnelling.", "Tunnelling isn't calculated again for the mean values without four-phonon scattering and with one isotope of each element, but is held at 0.57 W/(m K).", "By the fitted force constants, the lowest optical mode at Γ is 127 cm⁻¹, moving the atoms mostly along b, with 43% of its kinetic energy on S (19% on S3 and 12% on S1), 29% on Mg (25% on Mg2) and 28% on Ca; and the lowest mode of the waves that double the cell, at q = (0, 0, 1/2), is 81 cm⁻¹, moving the atoms mostly along b, with 45% of its kinetic energy on S (37% on S3), 31% on Ca and 24% on Mg (22% on Mg1). A mode can be low because its atoms are heavy, so these shares needn't show which atom is held most loosely.", "A separate calculation of its harmonic spectrum, by frozen waves, found no imaginary mode at its own wavevectors."]}, "run_times": {"this_property": ["Drawing of randomly displaced supercells: 1 s on 4 vCPUs (AMD EPYC).", "r²SCAN single point, 88 runs: from 5 s (50 atoms, 2×2×2 k-mesh) to 25 s (50 atoms, 24 k-points) on 16 vCPUs (AMD EPYC), summing to 14 min.", "r²SCAN single point, 58 runs: from 10 s (30 atoms, 2×2×2 k-mesh) to 19 s (40 atoms, 2×2×2 k-mesh) on 4 vCPUs (AMD EPYC), summing to 14 min.", "r²SCAN DFPT permittivity and Born charges with their ground state (10 atoms, 54 k-points, further k-points of its own for the field's response): 17 s on 16 vCPUs (AMD EPYC).", "phono3py and FourPhonon, phonon Boltzmann transport with three-phonon scattering and randomly sampled four-phonon processes, after a fit of force constants to given forces (10 atoms, 1,050 three-phonon q-points): 5.0 min on 16 vCPUs (Intel Xeon).", "Together these used 6.1 vCPU-hours."]}}